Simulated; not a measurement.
{"formula": "Ac2ScMoO6", "space_group": "P2_1/c", "property": "altermagnetism and spin splitting", "method": {"name": "r²SCAN+U (U = 2.7 eV on Mo)", "program": "dft", "known_error": "Its classing of a given order agreed with a second analysis for all 137 antiferromagnets in our tests, and r²SCAN overstated the largest splitting by 40% in the one metal that we set against photoemission (Yang et al., arXiv:2405.12575)."}, "notes": ["These values belong to the calculated collinear order, which may well not be the real one, and another order would have others.", "The remaining notes are on the crystal's structure and ground state.", "The gap in r²SCAN+U may be too narrow, but a U on Mo or W can also open a gap in a crystal that is really a metal.", "r²SCAN+U can choose the wrong magnetic order, or give one to a crystal that really has none."], "caution": "Some of these results are doubtful; see the notes after them.", "values": {"is_altermagnet": true, "largest_spin_moment_within_a_sphere_μB": 1.71, "wave_type": "d", "mean_splitting_in_the_top_1_eV_of_filled_states_eV": 0.015, "mean_splitting_in_the_bottom_1_eV_of_empty_states_eV": 0.026, "largest_splitting_in_those_filled_states_eV": 0.076, "is_clearly_below_other_sorts_of_order": false, "best_other_order_less_best_altermagnet_meV_per_magnetic_atom": 0.1}, "structure": {"cell": {"a": 5.816, "b": 5.851, "c": 10.067, "beta": 125.18}, "sites": [["Sc", "2a", 0, 0, 0], ["Ac", "4e", 0.243, 0.0342, 0.7502], ["Mo", "2d", 0.5, 0, 0.5], ["O", "4e", 0.1673, 0.2149, 0.4562], ["O", "4e", 0.2428, 0.7114, 0.458], ["O", "4e", 0.3276, 0.0218, 0.2478]], "relaxed_in": "r²SCAN+U (U = 2.7 eV on Mo)", "starting_structure": "a calculated one from the Alexandria database"}, "ground_state": {"method": "r²SCAN+U", "program": "dft", "energy_above_hull_meV_per_atom": 0, "magnetic_order": "antiferromagnetic"}, "notes_on_the_results": {"notes": ["In the calculated order, spins are opposed in 4/5 of the Mo–Mo pairs at 5.82 Å and in none at 5.85 Å. The real crystal's pattern can be another.", "It is an altermagnet, of d-wave type. No translation or inversion takes one spin's atoms to the other's, but a twofold screw rotation does. So the two spins' bands are split, with a sign that changes across two surfaces through Γ. Of the orders that were searched, the best that isn't an altermagnet lies within 0.5 meV per Mo of it, which is too close to rank. That compares the best order of each sort on the structure and k-points of the search's rougher runs, and so leaves out what each gains by relaxing. The two oppose about the same shares of the near pairs of spins, so a list of orders by those shares may show them as one. An order that alternates from cell to cell is no altermagnet. For each of the 7 distinct ways to double the cell, the one that is most like this order was also run, with no atom moved from this order's own relaxed structure. The lowest of those, which alternates across the (110) planes, lies within 0.5 meV per Mo of it, which is too close to rank. The energy that is given for the best other order counts the lowest of the doubled cells too.", "The splittings leave out spin–orbit coupling, and are between each band and the same band of the other spin at its k-point. A mean splitting is over a mesh of 251 k-points that is skewed to keep off the planes where symmetry allows no splitting. The largest splitting found in the top 1 eV of the filled states is 0.076 eV, between −0.24 and −0.16 eV from the valence top, at a point near k = (0.18, 0.33, 0.11). Bands are paired in order of energy, which understates a splitting where they cross. Here k is in the reciprocal axes of the conventional cell."]}, "run_times": {"this_property": ["r²SCAN+U single point with band energies (20 atoms, 150 k-points, bands at 125 k-points, spin-polarised): 80 s on 16 vCPUs (Intel Xeon).", "r²SCAN+U single point, 8 runs (spin-polarised): from 42 s to 2.0 min (both of those: 40 atoms, 32 k-points) on 16 vCPUs, summing to 9.2 min.", "Together these used 2.8 vCPU-hours."]}}